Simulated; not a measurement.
{"material": "amorphous Ge₁₉As₁₇S₃₃Se₃₁", "nominal_atomic_percent": {"As": 17.0, "Ge": 19.0, "S": 33.0, "Se": 31.0}, "how_its_cells_were_made": "A learned potential (a NEP) cooled 6 melts of about 100 atoms (starting temperature 1200 K) at 0.7 K/ps, under 0.3 GPa, and another, PET-MAD, annealed them. VASP, in r²SCAN+rVV10 without spin, then relaxed each glass's atoms and volume at 0 K. The melts were cooled under a load, which was chosen to bring six trial glasses near their measured densities. So fast a quench leaves more disorder than a real glass has, and the composition may really crystallise or unmix.", "cell": "Number 5 of 6. One cell's values scatter about the glass's.", "atoms_in_the_cell": {"As": 16, "Ge": 18, "S": 32, "Se": 30}, "structure": {"method": "A learned potential's quench, last relaxed in r²SCAN+rVV10 by our DFT code.", "cubic_cell_side_angstrom": 14.109, "positions_angstrom": {"As": [[1.24, 11.09, 7.36], [10.09, 11.69, 9.04], [13.79, 8.32, 11.25], [7.45, 7.28, 0.26], [11.67, 10.62, 0.62], [3.38, 8.78, 6.04], [8.37, 7.52, 9.29], [7.37, 8.93, 6.15], [13.86, 6.49, 5.89], [4.54, 0.23, 3.34], [12.03, 11.77, 6.28], [3.5, 6.97, 9.33], [5.49, 1.15, 9.82], [0.81, 13.92, 5.77], [6.5, 13.14, 2.12], [5.42, 4.26, 4.15]], "Ge": [[3.89, 4.17, 0.47], [5.12, 11.85, 10.58], [6.8, 9.58, 11.8], [9.84, 1.1, 10.3], [11.28, 5.3, 3.65], [2.67, 0.79, 0.65], [8.68, 3.38, 4.96], [1.24, 6.06, 13.43], [12.69, 8.74, 3.6], [9.91, 2.3, 13.47], [11.09, 1.99, 2.77], [2.78, 3.8, 11.13], [9.64, 4.57, 10.71], [2.93, 14.06, 11.99], [7.59, 3.07, 8.33], [11.95, 13.72, 0.47], [7.36, 9.42, 2.55], [5.88, 11.77, 5.23]], "S": [[4.41, 13.45, 5.39], [1.72, 7.79, 12.1], [4.54, 4.16, 12.39], [8.34, 0.97, 8.63], [5.73, 8.26, 13.21], [11.22, 7.31, 2.71], [13.34, 12.05, 14.1], [9.05, 5.12, 3.63], [12.72, 13.92, 6.35], [2.98, 11.98, 11.29], [7.47, 4.19, 10.26], [8.53, 1.21, 12.12], [8.74, 9.09, 0.8], [4.5, 0.56, 13.43], [1.12, 0.33, 13.18], [10.32, 6.36, 9.55], [12.35, 6.89, 12.36], [5.89, 10.98, 1.74], [0.65, 6.27, 3.75], [12.84, 8.5, 5.81], [8.61, 4.44, 6.95], [6.78, 10.97, 7.07], [8.69, 9.52, 4.37], [9.22, 8.71, 7.54], [2.87, 6.13, 0.83], [6.78, 2.38, 4.53], [3.44, 10.52, 7.49], [12.15, 5.01, 5.68], [2.34, 2.83, 1.39], [12.52, 0.3, 2.53], [12.19, 3.84, 2.21], [5.29, 13.26, 8.85]], "Se": [[6.26, 7.34, 2.36], [0.85, 8.33, 3.0], [12.25, 10.73, 8.54], [11.84, 10.84, 3.05], [11.36, 13.45, 10.14], [3.45, 3.45, 4.77], [1.66, 13.37, 7.99], [5.39, 2.4, 7.78], [2.91, 1.51, 10.13], [4.73, 7.13, 7.21], [5.93, 3.99, 1.51], [1.49, 8.2, 8.55], [5.37, 9.61, 9.91], [2.79, 4.72, 8.95], [9.79, 4.66, 13.09], [10.43, 1.81, 5.03], [4.77, 9.8, 4.29], [13.82, 6.9, 9.29], [11.18, 3.0, 9.88], [7.72, 12.8, 4.1], [0.76, 4.01, 12.3], [1.04, 11.64, 4.99], [13.27, 6.68, 0.24], [12.12, 1.51, 13.15], [2.62, 13.24, 2.3], [9.81, 12.49, 6.77], [10.0, 12.36, 0.43], [9.09, 1.75, 1.5], [8.96, 8.8, 11.29], [6.77, 11.94, 12.26]]}}, "density": {"method": "The volume that VASP's r²SCAN+rVV10 gave after the learned potential's quench.", "known_error": "It was about 4% under the measured density in 32 chalcogenide glasses and films.", "g_per_cm3": 3.49}, "thermal_conductivity": {"method": "Calculated by the harmonic theory of Allen and Feldman, in r²SCAN+rVV10 without spin, by our plane-wave PAW DFT code. That relaxed the cell's atoms again at its volume, to 0.003 eV/Å, and found its force constants by perturbation theory, at 300 eV and Γ. They were interpolated to 4×4×4 wavevectors, with the long-ranged forces of the Born charges. A mode's diffusivity sums its couplings to the others by the heat flux, and we gave that sum's delta function a Gaussian's standard deviation of 0.52 meV, which is four spacings of the lower half of the modes. The modes have Bose–Einstein statistics, and the structure is frozen at every temperature. Anharmonicity, the long free paths of sound waves, any electrons' heat and a film's interfaces are left out.", "known_error": "It usually reads low, and it failed its check on changes. For about 35 chalcogenide glasses and films at room temperature, it gave a median of about 0.75 of the measured value, and 0.6 to 1.15 for eight in ten. Most bulk selenides read about 0.7, as did Ge₂Sb₂Te₅, the best-measured film, while one laboratory's films and two Te-rich glasses mostly read high. It followed the changes among bulk Ge–Ga–Se glasses, but among like tellurides it did worse than assuming none. Other temperatures are unchecked, and many such glasses soften or crystallise below 600 K.", "at_300_k_w_per_m_k": 0.14, "along_x_y_and_z_at_300_k_w_per_m_k": [0.101, 0.147, 0.173], "by_temperature_w_per_m_k": {"100 K": 0.121, "150 K": 0.131, "200 K": 0.136, "250 K": 0.139, "300 K": 0.14, "400 K": 0.142, "500 K": 0.143, "600 K": 0.143}}, "dielectric_response": {"method": "Perturbation theory in r²SCAN+rVV10 by our DFT code, on one shifted k-point, with the ions' part from the harmonic modes at Γ. One soft mode can dominate that part in a cell.", "known_error": "These weren't checked against measurements, and defect levels in a quenched cell's gap can inflate them. In 99 chalcogenide cells the electronic constant was a median 6% above that of a method in VASP, and the static one 9%.", "electronic_dielectric_constant": 5.56, "static_dielectric_constant": 8.75, "mean_born_charges_e": {"As": 1.58, "Ge": 2.53, "S": -1.32, "Se": -0.94}}, "run_times": ["r²SCAN+rVV10 relaxation, perturbation theory with a field and Allen–Feldman sums in our DFT code (96 atoms): 864 s on 16 vCPUs (AMD EPYC)."]}